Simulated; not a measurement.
{"formula": "YZnAsO", "space_group": "P4/nmm", "property": "orbital make-up of the electronic states", "method": {"name": "r²SCAN, with Löwdin's projections of the states", "program": "our DFT code", "known_error": "In our tests on 61 crystals, our DFT code and VASP agreed within 0.05 eV on a centre and 1 point on a share nine times in ten, but another choice of orbitals often changes a share by 10 to 60% of itself, and typically moves a centre by 0.1 eV, or by 0.3 for an early metal's d and 0.7 for a metal's p."}, "notes": ["Our DFT code projects the states on free atoms' orbitals, made orthogonal by Löwdin's method, and our own script averages over energy, so counts and shares are approximate.", "A shell's centre is the mean energy of the middle 80% of its filled states, over all its element's atoms, and its marks are the means around their 10% and 90% points. Its count includes its share of the bonds, so a formally empty shell has one too.", "What a shell has below the lowest energy that is counted, as in the 2s bands of N, O and F, is left out, so its count can be short.", "In our tests against measurement (in arXiv:1505.05245 and arXiv:2007.11150), r²SCAN put the d states of Zn and Cd 1.6 to 3.2 eV too high.", "Energies are from the valence-band top, and states are counted down to −12 eV, or −17 for Zn 3d and As 4s. A shell may have gaps between its marks, so its centre is a mean and needn't be a level. Weight in a distant band can pull a mark far out, and the centre too.", "The shares of the highest filled and the lowest empty state are means over any states that are degenerate with them. Those within 0.3 eV can differ, since a flatter band nearby can outweigh that state.", "The d shell of Y is wide enough to take in part of the neighbours' states, so its weight in the filled states can be too high.", "The remaining notes are on the crystal's structure and ground state.", "The gap in r²SCAN is typically 20 to 30% too narrow, by our tests."], "caution": "Some of these results are doubtful; see the notes after them.", "structure": {"origin_choice": 2, "cell": {"a": 3.938, "c": 8.879}, "sites": [["Y", "2c", 0.25, 0.25, 0.3782], ["Zn", "2a", 0.75, 0.25, 0], ["As", "2c", 0.25, 0.25, 0.8197], ["O", "2b", 0.75, 0.25, 0.5]], "relaxed_in": "r²SCAN", "starting_structure": "a calculated one from the Materials Project"}, "values": {"filled_shells": {"Y 4d": {"electrons_per_atom": 1.4, "centre_eV": -4.55, "lower_mark_eV": -7.3, "upper_mark_eV": -2.0}, "Zn 3d": {"electrons_per_atom": 10.0, "centre_eV": -7.53, "lower_mark_eV": -7.9, "upper_mark_eV": -7.2}, "As 4s": {"electrons_per_atom": 1.7, "centre_eV": -10.87, "lower_mark_eV": -12.1, "upper_mark_eV": -5.5}, "As 4p": {"electrons_per_atom": 4.5, "centre_eV": -2.74, "lower_mark_eV": -5.9, "upper_mark_eV": -0.8}, "O 2p": {"electrons_per_atom": 4.9, "centre_eV": -4.36, "lower_mark_eV": -5.5, "upper_mark_eV": -3.0}}, "shares_within_0.3_eV_of_the_valence_band_top_percent": {"As 4p": 84, "Y 4d": 7, "Zn 3d": 4, "O 2p": 3, "the rest": 3}, "shares_within_0.3_eV_of_the_conduction_band_bottom_percent": {"Y 4d": 43, "As 4p": 5, "O 2p": 3, "As 4s": 2, "Zn 3d": 1, "the rest": 45}, "shares_of_the_highest_filled_state_percent": {"As 4p": 84, "Y 4d": 5, "O 2p": 5, "Zn 3d": 4, "the rest": 1}, "shares_of_the_lowest_empty_state_percent": {"Y 4d": 29, "As 4s": 7, "O 2p": 3, "As 4p": 1, "Zn 3d": 1, "the rest": 59}}, "ground_state": {"method": "r²SCAN", "program": "our DFT code", "energy_above_hull_meV_per_atom": 0, "magnetic_order": "none"}, "notes_on_the_results": {"notes": ["The rest of the states lies in shells that aren't named, such as most elements' outer s, or in no orbital, as between the atoms. At the conduction-band bottom it is so large that the named shells are a poor description. Most metals' empty p shells aren't projected on, so their neighbours' counts and shares take in part of that weight."]}, "run_times": {"this_property": ["Our DFT code, r²SCAN single point with density of states (8 atoms, 147 k-points, 1,372-point k-mesh for the density of states): 10 s on 16 vCPUs (AMD EPYC)."]}}